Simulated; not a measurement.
{"material": "amorphous Ge₃₄As₂₈Te₃₈", "family": "infrared chalcogenide glasses", "design": {"base": "Ge", "second": "As", "second_percent": 28, "third": "Te", "third_percent": 38, "fourth": null, "fourth_percent": 0}, "nominal_atomic_percent": {"As": 28.0, "Ge": 34.0, "Te": 38.0}, "method": "One cell of this glass, which learned potentials quenched from the melt and DFT then relaxed. One cell's values scatter about the glass's. The melts were cooled under a load, which was chosen to bring six trial glasses near their measured densities. So fast a quench leaves more disorder than a real glass has, and the composition may really crystallise or unmix. The cells were relaxed in r²SCAN+rVV10 at one k-point, without spin, first by VASP and then more tightly by our DFT code, which moved this cell's atoms by up to 1.27 Å. The density, the neighbours, the spectrum and HSE06's levels are our DFT code's, of the cells as it left them. The moduli, the formation energy and any dielectric constant are VASP's, of the cells as VASP had left them. A cell counts as relaxed if no force is over 0.15 eV/Å. A learned potential proposes how the ions follow a strain or a field, and directions in which it slides are pinned. That can leave one cell's modulus a fifth too high. The moduli are Voigt's averages, an upper bound. Neighbours are counted within 0.4 Å of the sum of their covalent radii but not across four-membered rings, and their means are over the atoms. The mean bond length averages each kind of bond's median. The formation energy is from the elements' crystals and molecules, whose runs had their own cutoff and k-meshes, with no correction. The electrons' responses are plain r²SCAN's. The spectrum is our DFT code's, of independent electrons on a 2×2×2 mesh, with the empty bands raised by HSE06's shift. Tauc's line is fitted where α is 100,000 to 400,000 per cm. The index is at 1550 nm, from that spectrum alone. The index leaves out the defects' absorption, below the Tauc gap or under 0.25 eV in r²SCAN. A nearly gapless cell's index can be a fifth from the others'. In plain r²SCAN this cell's gap is 0.48 eV at Γ, but 0.35 eV on the spectrum's mesh, so a gap at Γ overstates its band gap.", "check_against_measurements": {"summary": "Against measurements on chalcogenide films and glasses, this method's mean error, and its root-mean-square error in a change, were: density 3% low and 4% (32 cases, and 1 with no value); Young's modulus 14% low and 20% (32 cases); index 7% high and 11% (18 cases); dielectric constant κ 4% high and 24% (8 cases, and 2 with no value); Tauc gap 22% low and 29% (27 cases). Over amorphous materials of all sorts, they were 1% high and 2% for 50 bond lengths, and 1% high and 13% for 53 coordination numbers. Between like materials the Tauc gap did no better than predicting no change. There were too few cases to judge dielectric constant κ. No formation energy or thermal conductivity was compared. The check didn't have our DFT code's relaxation, spectra and levels, so the errors with those are untested.", "properties": {"density": {"bar": "met", "least_change_taken_as_resolved": "10%"}, "Young's modulus": {"bar": "missed, with an error in a change of 20%, against a bar of 13% and 44% for predicting no change", "least_change_taken_as_resolved": "22%"}, "refractive index": {"bar": "missed, with an error in a change of 11%, against a bar of 3.5% and 22% for predicting no change", "least_change_taken_as_resolved": "13%"}, "mean bond length": {"bar": "missed, with an error in a change of 2.7% among films, against a bar of 2% and 22% for predicting no change", "least_change_taken_as_resolved": "4%"}, "mean coordination number": {"bar": "missed, with an error in a change of 13% (15% among films), against a bar of 10% and 69% for predicting no change", "least_change_taken_as_resolved": "17%"}}, "failed": {"Tauc gap, between like materials": "an error in a change of 29%, against a bar of 9% and 24% for predicting no change"}}, "atoms_in_the_cell": {"As": 28, "Ge": 34, "Te": 38}, "density_g_per_cm3": 5.206, "youngs_modulus_gpa": null, "mean_coordination": 2.92, "mean_bond_length_angstrom": 2.563, "formation_energy_ev_per_atom": 0.071, "refractive_index": 4.187, "tauc_gap_ev": 0.536, "bulk_modulus_gpa": null, "shear_modulus_gpa": null, "hse06_gap_between_levels_at_gamma_ev": 0.735, "failures": ["It gave no response to a field. As VASP had left it, its gap in r²SCAN is under 0.25 eV on the spectrum's finer mesh, which is too narrow for a finite field, and its response is left out."], "structure_from_the_learned_potential": {"cubic_cell_side_angstrom": 14.444, "positions_angstrom": {"As": [[11.331, 13.527, 10.794], [2.325, 12.062, 1.613], [5.487, 12.827, 8.5], [4.358, 0.141, 11.33], [5.038, 4.086, 7.259], [11.971, 3.859, 2.819], [12.921, 12.823, 3.529], [4.102, 1.838, 0.405], [4.295, 2.395, 5.664], [13.142, 5.631, 11.553], [0.412, 13.639, 4.781], [7.629, 0.469, 10.34], [7.736, 1.586, 12.599], [4.274, 0.721, 2.62], [12.505, 6.158, 5.983], [6.027, 12.352, 3.824], [5.156, 6.079, 5.759], [6.178, 12.942, 10.833], [1.817, 6.333, 7.009], [5.532, 1.688, 9.793], [11.566, 1.64, 3.79], [13.053, 11.967, 9.876], [10.128, 2.23, 5.675], [11.17, 0.868, 0.174], [2.631, 4.902, 1.116], [14.008, 4.321, 9.632], [7.964, 9.396, 5.165], [13.474, 12.499, 14.032]], "Ge": [[4.691, 12.882, 1.856], [7.422, 5.15, 5.217], [3.914, 6.583, 14.307], [4.266, 9.092, 14.442], [9.495, 11.301, 5.081], [1.959, 14.213, 2.888], [5.723, 3.363, 1.414], [7.933, 2.771, 4.686], [5.622, 0.584, 13.383], [12.058, 3.185, 8.646], [13.965, 6.201, 8.0], [3.027, 7.952, 10.837], [13.567, 1.246, 5.331], [6.648, 6.749, 11.672], [3.27, 12.042, 9.046], [13.543, 9.842, 11.121], [9.981, 10.587, 1.438], [11.003, 4.317, 6.686], [11.872, 3.238, 0.39], [9.805, 7.915, 4.482], [10.675, 7.771, 6.853], [12.534, 14.398, 12.765], [11.355, 11.203, 13.896], [10.77, 4.959, 11.636], [2.698, 10.626, 3.585], [14.388, 3.737, 2.969], [6.514, 10.0, 3.307], [12.972, 14.121, 1.405], [1.438, 9.534, 11.821], [13.743, 10.706, 2.297], [10.427, 11.436, 8.506], [0.562, 13.38, 10.543], [3.035, 7.968, 8.386], [6.826, 10.989, 7.353]], "Te": [[11.522, 8.822, 2.565], [9.477, 12.681, 2.863], [9.63, 12.187, 12.223], [10.032, 4.905, 14.11], [7.903, 2.136, 2.145], [6.479, 1.081, 6.007], [11.671, 10.429, 6.228], [8.598, 6.082, 3.125], [7.623, 9.544, 0.961], [14.031, 4.042, 13.497], [8.707, 7.986, 12.893], [6.264, 12.681, 14.291], [12.236, 8.88, 13.149], [12.848, 8.357, 9.07], [3.931, 12.105, 5.349], [5.171, 9.189, 11.571], [2.589, 11.913, 11.702], [8.363, 9.899, 9.207], [0.531, 9.522, 4.374], [1.529, 8.982, 14.319], [8.715, 5.328, 7.49], [5.582, 7.78, 7.817], [9.4, 6.872, 10.447], [8.786, 13.023, 6.905], [2.72, 4.35, 8.452], [6.16, 3.474, 11.642], [10.439, 2.615, 10.584], [0.173, 1.177, 11.815], [6.36, 5.544, 0.118], [1.826, 14.091, 8.39], [4.173, 4.215, 3.367], [4.308, 8.574, 3.14], [0.566, 1.448, 1.34], [0.692, 3.288, 5.393], [12.81, 0.815, 7.822], [0.84, 6.15, 2.485], [3.026, 5.645, 11.975], [1.863, 10.23, 7.855]]}}, "structure_relaxed_by_dft": {"cubic_cell_side_angstrom": 14.428, "positions_angstrom": {"As": [[11.172, 13.523, 10.833], [2.367, 12.005, 1.642], [5.458, 12.865, 8.494], [4.182, 0.328, 11.417], [5.167, 4.166, 7.349], [12.018, 3.739, 2.883], [12.868, 12.666, 3.56], [4.024, 1.927, 0.63], [4.423, 2.17, 6.115], [13.365, 5.55, 11.629], [0.37, 13.452, 4.851], [7.377, 0.879, 10.254], [7.523, 1.867, 12.601], [4.191, 0.699, 2.774], [12.553, 6.022, 5.982], [6.002, 12.271, 3.858], [5.214, 5.754, 5.401], [6.082, 13.244, 10.828], [1.766, 6.401, 6.957], [5.212, 1.99, 9.857], [11.592, 1.516, 3.839], [12.867, 11.939, 9.878], [10.194, 2.125, 5.753], [11.129, 0.857, 0.174], [3.089, 5.139, 1.403], [14.063, 4.263, 9.633], [7.984, 9.338, 5.144], [13.448, 12.442, 13.971]], "Ge": [[4.684, 12.89, 1.91], [7.556, 4.984, 5.102], [4.055, 6.66, 14.169], [4.251, 9.18, 14.303], [9.491, 11.278, 5.169], [1.905, 14.092, 2.975], [5.774, 3.411, 1.563], [8.053, 2.613, 4.665], [5.506, 0.724, 13.461], [12.052, 3.168, 8.685], [13.959, 6.16, 8.033], [2.855, 8.07, 10.72], [13.576, 1.121, 5.36], [6.607, 7.652, 10.155], [3.22, 12.155, 9.049], [13.414, 9.844, 11.128], [9.981, 10.532, 1.44], [10.984, 4.286, 6.718], [11.939, 3.189, 0.439], [9.85, 7.892, 4.452], [10.722, 7.651, 6.801], [12.485, 14.363, 12.755], [11.331, 11.196, 13.906], [10.994, 4.924, 11.76], [2.737, 10.477, 3.547], [0.026, 3.569, 2.96], [6.606, 9.97, 3.205], [12.885, 14.006, 1.43], [1.318, 9.635, 11.838], [13.721, 10.58, 2.301], [10.564, 11.017, 8.463], [0.436, 13.413, 10.44], [2.826, 8.179, 8.269], [6.721, 10.89, 7.469]], "Te": [[11.584, 8.733, 2.492], [9.425, 12.612, 2.886], [9.532, 12.219, 12.34], [10.155, 4.941, 14.184], [7.935, 2.008, 2.13], [6.739, 1.008, 6.236], [11.803, 10.435, 6.08], [8.652, 6.085, 3.034], [7.675, 9.477, 0.836], [14.17, 3.978, 13.587], [8.236, 7.604, 12.62], [6.256, 12.81, 14.323], [12.018, 8.842, 13.072], [12.968, 8.437, 8.918], [3.993, 11.759, 5.436], [4.928, 9.484, 11.368], [2.457, 12.045, 11.661], [8.138, 9.876, 9.517], [0.584, 9.269, 4.259], [1.472, 8.876, 14.282], [8.695, 5.426, 7.421], [5.28, 8.235, 7.5], [9.866, 6.88, 10.529], [8.946, 12.842, 7.199], [2.764, 4.473, 8.396], [5.965, 3.788, 11.662], [10.485, 2.624, 10.662], [0.095, 1.205, 11.77], [6.466, 5.467, 0.068], [1.821, 14.254, 8.389], [4.247, 3.782, 3.805], [4.413, 8.523, 2.949], [0.56, 1.249, 1.331], [0.812, 3.1, 5.378], [12.734, 0.763, 7.832], [0.863, 5.97, 2.363], [3.09, 5.752, 11.846], [1.623, 10.483, 7.856]]}}, "structure_as_vasp_had_left_it": {"cubic_cell_side_angstrom": 14.463, "positions_angstrom": {"As": [[11.292, 13.504, 10.791], [2.347, 12.064, 1.65], [5.537, 12.925, 8.542], [4.311, 0.27, 11.394], [5.111, 4.111, 7.362], [11.963, 3.769, 2.84], [12.896, 12.746, 3.588], [4.044, 1.878, 0.546], [4.386, 2.304, 5.873], [13.209, 5.623, 11.603], [0.381, 13.559, 4.843], [7.605, 0.592, 10.408], [7.652, 1.705, 12.702], [4.218, 0.728, 2.735], [12.603, 6.163, 5.983], [6.006, 12.308, 3.86], [5.16, 5.999, 5.712], [6.141, 13.098, 10.903], [1.802, 6.376, 7.008], [5.518, 1.795, 9.811], [11.556, 1.55, 3.821], [13.051, 11.973, 9.886], [10.184, 2.251, 5.731], [11.146, 0.826, 0.149], [2.815, 5.034, 1.187], [14.042, 4.332, 9.659], [8.001, 9.389, 5.193], [13.479, 12.468, 14.033]], "Ge": [[4.679, 12.93, 1.909], [7.455, 5.133, 5.163], [3.985, 6.666, 14.244], [4.249, 9.177, 14.372], [9.528, 11.335, 5.134], [1.911, 14.182, 2.952], [5.704, 3.396, 1.548], [7.997, 2.747, 4.7], [5.558, 0.645, 13.479], [12.084, 3.222, 8.623], [14.003, 6.231, 8.054], [2.984, 8.056, 10.74], [13.57, 1.175, 5.335], [6.552, 7.006, 11.268], [3.29, 12.176, 9.058], [13.562, 9.882, 11.138], [9.997, 10.573, 1.409], [11.047, 4.385, 6.664], [11.899, 3.171, 0.405], [9.875, 7.954, 4.47], [10.751, 7.791, 6.833], [12.529, 14.374, 12.771], [11.364, 11.202, 13.896], [10.835, 4.9, 11.729], [2.708, 10.541, 3.57], [14.401, 3.644, 2.967], [6.57, 9.978, 3.293], [12.909, 14.057, 1.437], [1.433, 9.628, 11.828], [13.745, 10.663, 2.328], [10.456, 11.343, 8.521], [0.542, 13.419, 10.529], [3.004, 8.086, 8.296], [6.828, 11.039, 7.377]], "Te": [[11.598, 8.795, 2.496], [9.49, 12.665, 2.85], [9.612, 12.146, 12.218], [10.03, 4.818, 14.175], [7.886, 2.086, 2.169], [6.652, 1.081, 6.167], [11.796, 10.537, 6.186], [8.609, 6.157, 3.077], [7.622, 9.605, 0.893], [14.063, 4.047, 13.555], [8.536, 7.872, 12.878], [6.274, 12.777, 14.369], [12.195, 8.864, 13.109], [12.92, 8.423, 9.028], [4.001, 11.809, 5.451], [5.089, 9.373, 11.513], [2.595, 12.027, 11.699], [8.39, 9.75, 9.134], [0.551, 9.362, 4.32], [1.474, 8.916, 14.293], [8.76, 5.466, 7.418], [5.567, 7.885, 7.761], [9.516, 6.815, 10.518], [8.875, 13.035, 7.016], [2.724, 4.407, 8.449], [6.185, 3.616, 11.622], [10.481, 2.611, 10.562], [0.132, 1.187, 11.814], [6.368, 5.47, 0.138], [1.847, 14.26, 8.42], [4.119, 4.071, 3.541], [4.374, 8.547, 3.027], [0.527, 1.305, 1.328], [0.719, 3.2, 5.391], [12.753, 0.795, 7.808], [0.765, 6.057, 2.378], [3.147, 5.747, 11.865], [1.782, 10.401, 7.878]]}}, "electronic_dielectric_constant": null, "static_dielectric_constant": null, "notes_on_the_results": {"why_null": "Values of youngs_modulus_gpa, bulk_modulus_gpa and shear_modulus_gpa that aren't known to be sound are left out."}, "run_times": ["melt and quench on a learned NEP in LAMMPS, and an anneal on PET-MAD-S 1.6, 6 runs (100 atoms): 698 to 1,151 s each on 4 vCPUs (AMD EPYC, Intel Xeon).", "r²SCAN+rVV10 relaxation in our DFT code, 6 runs (100 atoms): 50 to 220 s each on 8 vCPUs (AMD EPYC, Intel Xeon).", "r²SCAN optical spectrum and HSE06 levels in our DFT code, 6 runs (100 atoms): 113 to 140 s each on 16 vCPUs (AMD EPYC)."]}